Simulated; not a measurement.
{"formula": "SnS2", "space_group": "P-3m1", "property": "Seebeck coefficient against doping and temperature", "of": {"carriers": "electrons"}, "method": {"name": "Boltzmann equation at a constant relaxation time, on HSE06's bands with spin–orbit coupling, as our own script fitted them to its levels and r²SCAN's", "program": "The DFT code and BoltzTraP2 26.3.1", "known_error": "In our only tests with gaps over 1 eV in r²SCAN, on three oxides and TiCoSb, whose gaps reach 2.2 eV, it fell short of all 14 measured coefficients, typically by a third."}, "notes": ["BoltzTraP2 interpolated the bands from 527 k-points that symmetry leaves distinct, and misses further points near the edges by about 2 meV.", "Each mass is that of one parabolic band with as many electrons and the same conductivity or Seebeck coefficient.", "The values without an axis are for grains of all orientations side by side.", "While one sign of carrier conducts, the coefficient depends on how the relaxation time changes with energy, and not on its length. The second set of values has scattering in proportion to the density of states, which in doped crystals missed measurements by more, nearly always falling short, and sometimes had the wrong sign.", "The highest power factor is sought among the dopings of 10¹⁷ to 10²¹ per cm³ that give the coefficient the carriers' own sign, and leave the Fermi level within 0.5 eV of the gap.", "Doping only moves the Fermi level in the static crystal's bands, which is crude at 10²¹ per cm³. Phonon drag and polarons are left out, and whether the crystal can be so doped or so heated isn't calculated.", "The remaining notes are on the crystal's structure and ground state.", "The gap in r²SCAN+rVV10 is typically 20 to 30% too narrow, by our tests."], "values": {"net_doping_per_cm3": [1e+18, 1e+19, 1e+20, 1e+21], "seebeck_coefficient_microvolt_per_K": {"300 K": [-566, -369, -183, -51], "600 K": [-655, -457, -263, -95], "900 K": [-704, -506, -310, -128]}, "seebeck_coefficient_with_scattering_by_density_of_states_microvolt_per_K": {"300 K": [-509, -314, -138, -30], "600 K": [-607, -409, -218, -67], "900 K": [-660, -462, -268, -99]}, "seebeck_coefficient_by_axis_microvolt_per_K": {"a": {"300 K": [-570, -372, -186, -53], "600 K": [-660, -462, -267, -98], "900 K": [-709, -511, -314, -132]}, "c": {"300 K": [-546, -348, -161, -29], "600 K": [-623, -425, -230, -57], "900 K": [-664, -466, -269, -84]}}, "conductivity_over_relaxation_time_1e18_per_ohm_m_s": {"300 K": [0.062, 0.61, 6.0, 53], "600 K": [0.057, 0.57, 5.7, 51], "900 K": [0.054, 0.54, 5.4, 49]}, "conductivity_over_relaxation_time_by_axis_1e18_per_ohm_m_s": {"a": {"300 K": [0.078, 0.78, 7.7, 72], "600 K": [0.075, 0.75, 7.5, 71], "900 K": [0.072, 0.72, 7.2, 68]}, "c": {"300 K": [0.029, 0.28, 2.6, 15], "600 K": [0.022, 0.22, 2.0, 13], "900 K": [0.017, 0.17, 1.6, 12]}}, "fermi_level_above_the_conduction_band_bottom_eV": {"300 K": [-0.1, -0.04, 0.03, 0.19], "600 K": [-0.27, -0.15, -0.02, 0.18], "900 K": [-0.45, -0.27, -0.08, 0.16]}, "conductivity_mass_in_electron_masses": {"300 K": [0.46, 0.46, 0.47, 0.53], "600 K": [0.49, 0.49, 0.5, 0.55], "900 K": [0.52, 0.52, 0.53, 0.57]}, "seebeck_mass_in_electron_masses": {"300 K": [1.8, 1.8, 1.8, 1.7], "600 K": [1.8, 1.8, 1.8, 1.7], "900 K": [1.7, 1.7, 1.7, 1.6]}, "highest_power_factor_over_relaxation_time_1e10_W_per_m_K2_s": {"300 K": 21, "600 K": 53, "900 K": 84}, "doping_at_that_power_factor_per_cm3": {"300 K": 2e+20, "600 K": 4e+20, "900 K": 7e+20}, "seebeck_coefficient_at_that_power_factor_microvolt_per_K": {"300 K": -137, "600 K": -150, "900 K": -158}, "gap_of_these_bands_eV": 2.31}, "structure": {"cell": {"a": 3.661, "c": 5.965}, "sites": [["Sn", "1a", 0, 0, 0], ["S", "2d", "1/3", "2/3", 0.2455]], "relaxed_in": "r²SCAN+rVV10", "starting_structure": "a calculated one from the Materials Project"}, "ground_state": {"method": "r²SCAN+rVV10", "program": "dft", "energy_above_hull_meV_per_atom": 0, "magnetic_order": "none"}, "notes_on_the_results": {"notes": ["The bands are r²SCAN's, corrected by a fit to HSE06's own levels at 85 k-points. Near the edges the fit misses a point that is left out of it by about 11 meV, on average.", "The bands have a gap of 2.32 eV, against a gap of 1.76 eV in r²SCAN with spin–orbit coupling.", "Within 0.3 eV of their bottom, the conduction bands have minima at a point near k = (0, 0.47, 0.32) (6 valleys). Here k is in the reciprocal axes of the conventional cell. Valleys with a barrier of under 15 meV between them count as one."]}, "run_times": {"this_property": ["r²SCAN single point, 2 runs (3 atoms): 2 s (196 k-points) and 5 s (700 k-points) on 4 vCPUs (AMD EPYC).", "r²SCAN single point with band energies, 3 runs (3 atoms, 196 k-points): from 2 s (bands at 15 k-points) to 4 s (bands at 32 k-points) on 4 vCPUs, summing to 10 s.", "r²SCAN+SOC single point with band energies, 5 runs (3 atoms, 196 k-points): from 8 s (bands at 17 k-points) to 22 s (bands at 153 k-points) on 4 vCPUs (AMD EPYC), summing to 66 s.", "r²SCAN+SOC single point with band energies (3 atoms, 196 k-points, bands at 212 k-points): 11 s on 16 vCPUs (AMD EPYC).", "Gaussian-process model of a hybrid's correction to the bands, 4 runs: 2 s each on 4 vCPUs (AMD EPYC), summing to 8 s.", "HSE06+SOC single point with band energies, 3 runs (3 atoms, 100 k-points, light settings): from 2.1 min (bands at 20 k-points) to 3.6 min (bands at 28 k-points) on 16 vCPUs (AMD EPYC), summing to 7.9 min.", "BoltzTraP2, band interpolation and Boltzmann transport (3 atoms, 6 bands, 527 irreducible k-points): 12 s on 4 vCPUs (AMD EPYC).", "BoltzTraP2, band interpolation and search for valleys (3 atoms, 6 bands, 527 irreducible k-points): 9 s on 4 vCPUs (AMD EPYC).", "Together these used 2.3 vCPU-hours."]}}